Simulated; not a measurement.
{"formula": "Sr3ZnPtO6", "space_group": "R-3c", "property": "point defect", "of": {"defect": "Zn on Pt's site"}, "method": {"name": "r²SCAN supercell at one k-point, searched from several starting structures in PBEsol, corrected for its size, and set against HSE06's band edges", "program": "VASP 6.6.1, with our DFT code for the band edges and the permittivity, and pydefect 0.10.1 for the correction", "known_error": "This sort of defect wasn't checked systematically, but donors' levels deeper than 0.1 eV were 0.4 eV from measured ones on average, and anion vacancies' 0.6 eV, and localised holes were up to 0.8 eV too deep; formation energies were 0.5 eV off for Schottky and Frenkel pairs, nearly all in halides, and a like calculation of neutral oxygen vacancies was 0.8 eV off."}, "notes": ["Charges from 0 to −2 were calculated, in a supercell of 66 atoms whose images lie 9.6 Å apart. There, at one mean-value k-point, away from Γ, VASP relaxed nine defect structures with PBEsol, and then, with r²SCAN, the best at each charge that the defect held. A relaxation stops, often at its first step in the second functional, once it is predicted to gain under 4 meV more in the first or 8 meV in the second, and that gain is counted. One that runs out of steps may have up to 50 meV left. The size correction (after Kumagai and Oba) uses a static permittivity of 12.9 to 13.5 by axis.", "Only the nearest neighbours are listed, so longer bonds may be left out. In such a compound of Pt, HSE06's gap may be too wide as well as too narrow, and the levels' depths err with it. The edges' error also passes into the formation energies of charged states, and of those with a shallow or localised carrier.", "The remaining notes are on the crystal's structure and ground state.", "In our tests on compounds of Rh, Ir, Pd, Pt or Au with oxygen or a halogen, the gap in r²SCAN was typically 30 to 50% narrower than HSE06's, which may itself be too wide."], "caution": "Some of these results are doubtful; see the notes after them.", "values": {"host_band_gap_eV": 4.39, "stable_charges": [0, -1, -2], "further_charges_may_be_stable": true, "transition_levels": [{"charges": "0/-1", "above_valence_band_eV": null, "below_conduction_band_eV": null}, {"charges": "-1/-2", "above_valence_band_eV": 1.32, "below_conduction_band_eV": 3.07, "kind": "hole localised at the defect"}], "formation_energy_with_fermi_level_at_valence_band_top_eV": {"0": null, "-1": 2.81, "-2": 4.13}, "formation_energy_with_fermi_level_in_mid_gap_eV": -0.26, "growth_for_these_energies": {"favours_the_defect": "most", "chemical_potentials_from_elements_at_0_K_eV": {"Zn": -2.21, "Pt": -1.26}, "in_equilibrium_with": ["O₂ gas at 1000 K and 1 bar", "solid Sr₄PtO₆ from the Materials Project", "solid SrZnO₂ from the Materials Project"]}, "opposite_growth": {"chemical_potentials_from_elements_at_0_K_eV": {"Zn": -2.42, "Pt": -0.26}, "in_equilibrium_with": ["solid Sr₃Pt₂O₆ (structure by analogy)"], "adds_to_formation_energy_eV": 1.21}, "unpaired_electrons": {"-1": 1, "-2": 0}}, "structure": {"cell": {"a": 9.602, "c": 11.245}, "sites": [["Sr", "18e", 0.3644, 0, 0.25], ["Zn", "6a", 0, 0, 0.25], ["Pt", "6b", 0, 0, 0], ["O", "36f", 0.0202, 0.1727, 0.3861]], "relaxed_in": "r²SCAN", "starting_structure": "a measured one from the Crystallography Open Database"}, "ground_state": {"method": "r²SCAN", "program": "our DFT code", "energy_above_hull_meV_per_atom": 0, "magnetic_order": "none"}, "notes_on_the_results": {"notes": ["Aligned by the mean electrostatic potential, HSE06's valence-band top lies 0.88 eV below r²SCAN's, and its conduction-band bottom 0.47 eV above r²SCAN's, whose gap is 3.04 eV with the supercell's settings. These values leave out spin–orbit coupling, which narrows the ground state's gap by 0.07 eV. Unless it is said below, a deep level stays put while those edges move, so its depth changes by that edge's shift.", "The level (0/−1) isn't given: a further hole may well be held like the one before it, but this method can't show how deeply. At the level (−1/−2) the hole is localised on and around one Zn (one with 6 O neighbours). Its energy is taken from the orbital that it empties, in the distorted cell with that orbital filled, since r²SCAN would spread it out, and moves with the valence-band top from r²SCAN to HSE06. In our tests holes that spread this far over their neighbours came out 0.2 to 0.3 eV too deep in a cell of the usual size. It isn't known whether the defect can turn positive.", "At a charge of −2, it has 6 O at 2.11 Å, where Pt had 6 O at 2.03 Å. At a charge of −1 the defect has the localised hole. 33% of its orbital is on one Zn, with 59% in all on four O nearby. The Zn's 6 bonds to O, of 2.11 Å, change by between −0.12 and +0.04 Å.", "At a charge of 0 it or the atoms near it can rearrange, but the best such structure that was found misses being stable by 0.40 eV where it comes nearest: it has 6 O at 1.99 to 2.20 Å, where Pt had 6 O at 2.03 Å, and 2 O atoms have moved 0.7 to 0.8 Å off their sites, and two O have formed a bond of 1.57 Å.", "The following capture's numbers are only for information, and aren't settled, since the carrier is loosely trapped, and in GaN such a one's emission came out 0.8 eV too low. At a charge of −1 the defect can capture an electron from the conduction-band bottom, which frees 3.07 eV. The atoms then move, by 2.4 amu^½ Å in mass-weighted distance, and give 0.83 eV to phonons, so the emission peaks at 2.25 eV. Of that relaxation, 0.31 eV is the correction for the cell's size, mostly for the ions' polarisation beyond it. The motion and its forces are only those within the cell. By the forces that set off that motion, the phonons' mean energy is 60 meV, and so the Huang–Rhys factor is 14. That makes the band 0.52 eV wide at half its height in the cold, and 0.58 eV at 300 K. The two states' parabolas cross 1.5 eV up, which is the classical barrier to capture without light. Any error in HSE06's gap passes into these energies.", "These further numbers aren't settled. By r²SCAN's own states, at 0, −1 and −2, without the trapped one, (0/−2) lies 0.53 eV above the valence-band top, and the metastable (0/−1) lies 0.71 eV above the valence-band top. A carrier in a wide orbital is counted from its band edge there, and moves with it from r²SCAN to HSE06. The energy of so spread a hole depends on the cell. At its one k-point, the perfect crystal's highest filled level lies 0.15 eV below the valence-band top.", "By this method a hole also traps itself in the perfect crystal, by 0.35 eV, so no more than the rest of its depth binds it to the defect.", "These numbers aren't settled, and are only for information. With the Fermi level at the valence-band top, the formation energy came out at 2.67 eV or less at a charge of 0. A bound isn't a run's energy, but that of the next charge with a weakly bound carrier added.", "O₂ is taken as no richer than at 1000 K and 1 bar, and all else is at 0 K. With the Fermi level less than 2.33 eV below the conduction-band bottom its energy is below zero, so it would form until it had pushed the Fermi level back."]}, "run_times": {"this_property": ["Our DFT code, r²SCAN single point (22 atoms, 32 k-points): 11 s on 4 vCPUs (Intel Xeon).", "Our DFT code, HSE06 single point with band energies (22 atoms, 3×3×3 k-mesh, bands at 2 k-points): 35 s on 16 vCPUs (AMD EPYC).", "Our DFT code, r²SCAN single point with band energies (22 atoms, 80 k-points, bands at 4 k-points): 19 s on 4 vCPUs (Intel Xeon).", "Our DFT code, r²SCAN DFPT Γ-point phonons, permittivity and Born charges with their ground state (22 atoms, 32 k-points, further k-points of its own for the field's response): 57 s on 16 vCPUs (Intel Xeon).", "pydefect, finite-size charge corrections, 12 runs: 2 to 3 s each on 4 vCPUs (AMD EPYC), summing to 28 s.", "Its runs, timed or not, include those on the perfect crystal, and any on an element, but not those behind its hull of competing phases."]}}